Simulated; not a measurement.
{"material": "amorphous SiO₂/largely crystalline HfO₂ with an oxide layer of 75% Al and 25% Ba", "family": "dipole layers between amorphous silica and largely crystalline hafnia", "design": {"dopant": "Ba", "codopant": "Al", "share": 75}, "added_cations_1e14_per_cm2": {"Al": 5.44, "Ba": 1.81}, "method": "Learned potentials made this structure. NEP89 quenched the two films, and PET-MAD relaxed them, and then, with every mass set to 25 u, melted the middle of the stack at 5000 K, held it at 3200 K for 4.5 ps, cooled it to 1400 K in 9 ps and then to 100 K, and relaxed it. r²SCAN at 500 eV (PAW, Γ point, dipole correction) then relaxed it for up to 12 steps, towards 0.12 eV/Å. Atoms tagged 0 stayed where the potentials put them, and those tagged 2 moved as one body. The undoped stacks' and crystalline oxides' values were calculated beforehand in the DFT code, with the same PAW files. A threshold shift is the vacuum step of a blank, which is the same stack with a layer of HfO₂, less this stack's.", "check_against_measurements": "This method missed its check: for six elements, differences between mean shifts were 0.32 V off, where 0.25 was allowed and predicting no change gives 0.44. That supports a large change's direction, and not its size. The other quantities are unchecked. Measured with Al alone, in other stacks: +40 mV for each 10¹⁴/cm² (Suarez-Segovia et al., IEEE Electron Device Letters), and +0.12 V for 0.56 nm of its oxide (Zheng et al., IEEE Transactions on Electron Devices, 2022). No measured shift was compared for Ba.", "limits": "There is no silicon channel, gate metal or fixed charge, and the layer was put at the interface by hand. The potentials have no explicit long-range electrostatics. PET-MAD's energies favour large dipoles more than r²SCAN's do, so it probably exaggerates differences between layers. The slab's free faces can set its gap. The melt's height is fixed by an assumed volume for each oxide, which the added thickness mostly repeats.", "note": "This is one small glass. Its step scatters from glass to glass by 0.6 to 1.2 V, depending on the layer, so only the mean of many is a prediction. A state's shares are as the DFT code divides it among the atoms, and another division would give other shares.", "zero_of_the_shifts": "The blank only adds HfO₂ to HfO₂, which should shift nothing, yet its vacuum step lies 0.26 ± 0.05 V from that of the stack with no layer, for an unknown cause. So the zero of these shifts is unsure by about that much, and those from the blank were mostly more negative than the measured ones.", "threshold_shift_of_all_cells_V": {"mean": -0.43, "standard_error": 0.08, "cells": 127, "mean_from_the_stack_with_no_layer": -0.165}, "r2SCAN": {"vacuum_step_hafnia_less_silica_eV": -1.965, "slab_gap_eV": 3.19, "highest_filled_state_shares": {"Si": 0.04, "O": 0.93, "Hf": 0.0, "Al": 0.0, "Ba": 0.03}, "lowest_empty_state_shares": {"Si": 0.0, "O": 0.45, "Hf": 0.55, "Al": 0.0, "Ba": 0.0}, "threshold_shift_V": 0.425, "largest_force_left_eV_per_angstrom": 0.04, "dopants": {"Al": {"effective_coordination_number": 4.24, "oxygen_bond_angstrom": 1.809, "share_of_its_oxygens_on_Si": 0.23, "share_of_its_oxygens_on_Hf": 0.77}, "Ba": {"effective_coordination_number": 5.08, "oxygen_bond_angstrom": 2.692, "share_of_its_oxygens_on_Si": 0.42, "share_of_its_oxygens_on_Hf": 0.67}}, "Si_O_Si_bridges": 44, "oxygens_on_one_Si": 8, "O_O_bonds": 0}, "structure_from_the_learned_potentials": {"cell_angstrom": [10.5, 10.5, 29.0], "elements": "Si O Si O O O O Si Si Si O Si Si O O O O O Si O O O Si Si O O Si O O Si Si O Si O O O O O Si O O Si O O O O O Si Si O O O O Si Si O O O O O O Si Si O O O O Si O Si O O O Hf Hf O Hf Hf O Hf Hf O O O O O O O O O Hf Hf Hf O O O O O O O Hf Hf Hf Hf O O O O Hf O O O Hf O O Hf O O O O O Hf O O O O O Hf O O O O Hf O Hf Hf Hf Hf O O O O O Hf Al Al O Al O O Ba Al O O Al O O Al O O Ba O O", "tags": "1111100100001101100111010101011000010011100001010010110000011100101110112221112112112111112221111212111212121111121222121121221211121111121112211111111111111111111", "positions_angstrom": [[6.363, 6.931, 9.682], [6.706, 2.459, 12.538], [1.646, 4.306, 10.667], [3.822, 1.883, 12.014], [7.127, 0.396, 9.771], [4.228, 0.771, 6.032], [3.615, 0.023, 8.387], [0.031, 6.755, 10.184], [8.544, 1.323, 6.148], [1.654, 8.799, 6.653], [7.317, 7.693, 6.13], [6.32, 3.353, 6.185], [8.059, 6.11, 11.799], [7.247, 3.157, 10.068], [10.498, 6.438, 8.574], [6.629, 6.033, 11.011], [8.974, 6.803, 10.665], [3.289, 8.769, 6.483], [4.272, 9.977, 7.002], [6.608, 8.464, 10.212], [9.017, 9.708, 12.566], [7.482, 0.964, 14.642], [1.027, 1.058, 5.864], [5.873, 3.086, 9.189], [3.034, 5.487, 8.049], [4.746, 2.08, 9.697], [7.544, 6.204, 6.772], [0.915, 7.945, 10.707], [8.376, 9.32, 8.013], [4.126, 2.502, 13.49], [7.876, 3.034, 11.552], [3.107, 3.1, 7.159], [0.102, 6.146, 6.994], [7.594, 2.522, 5.6], [7.888, 10.376, 5.733], [9.034, 1.917, 11.77], [9.104, 5.886, 6.465], [1.35, 9.315, 8.194], [3.822, 1.135, 10.582], [9.69, 0.102, 10.057], [0.474, 5.36, 10.896], [2.081, 4.222, 7.694], [1.308, 1.248, 7.469], [0.946, 4.78, 6.686], [2.177, 1.953, 5.086], [0.703, 0.619, 12.294], [8.712, 1.345, 7.793], [6.227, 9.932, 10.736], [7.343, 9.203, 6.733], [6.665, 4.953, 6.192], [3.24, 5.04, 16.253], [1.139, 9.95, 5.606], [4.606, 10.199, 10.751], [3.968, 5.541, 9.364], [8.544, 0.18, 8.917], [5.803, 9.532, 7.124], [6.145, 2.661, 7.663], [0.892, 7.412, 6.344], [7.179, 6.339, 8.351], [8.698, 4.54, 17.922], [1.518, 3.69, 9.139], [9.72, 0.376, 11.707], [2.012, 0.276, 8.581], [4.918, 3.121, 5.348], [3.084, 5.14, 10.663], [10.025, 1.533, 5.504], [2.26, 0.888, 10.086], [6.558, 1.05, 13.34], [5.206, 4.53, 9.184], [3.613, 2.255, 5.858], [4.74, 6.961, 9.431], [6.529, 10.286, 12.323], [2.022, 9.611, 22.066], [9.028, 7.94, 23.196], [0.289, 5.503, 21.587], [0.344, 8.973, 19.534], [8.986, 2.545, 20.944], [0.148, 4.33, 18.102], [9.038, 4.514, 22.093], [3.708, 4.113, 18.031], [7.303, 5.929, 17.628], [7.279, 6.695, 23.324], [3.873, 6.468, 19.684], [7.146, 1.126, 20.818], [5.527, 1.547, 22.77], [2.12, 1.551, 19.253], [0.099, 6.283, 19.59], [7.109, 5.645, 15.689], [2.045, 5.041, 18.686], [3.462, 2.281, 17.1], [3.77, 0.212, 22.603], [7.271, 0.211, 22.614], [5.526, 7.948, 23.189], [1.933, 10.484, 17.391], [3.852, 3.65, 20.249], [0.299, 2.319, 14.615], [1.668, 10.394, 14.887], [3.781, 9.134, 23.906], [7.321, 9.214, 19.63], [9.029, 1.544, 22.786], [0.935, 8.983, 15.997], [1.709, 1.64, 15.921], [3.719, 0.462, 18.444], [3.789, 5.506, 21.586], [5.878, 7.657, 17.634], [2.028, 1.548, 22.768], [5.657, 1.292, 18.644], [2.018, 7.041, 21.389], [5.186, 5.101, 15.41], [3.931, 1.15, 20.808], [8.937, 1.378, 19.174], [4.747, 10.048, 16.581], [2.035, 2.543, 20.98], [5.539, 4.52, 22.083], [7.265, 6.442, 19.699], [0.268, 0.21, 22.613], [5.52, 7.04, 21.383], [3.779, 6.693, 23.326], [1.83, 7.525, 17.316], [0.274, 9.13, 23.914], [4.665, 3.982, 13.773], [0.317, 0.551, 18.726], [7.268, 9.132, 23.914], [3.841, 9.122, 19.291], [2.038, 4.518, 22.084], [0.279, 6.689, 23.333], [7.276, 3.609, 20.519], [7.294, 5.504, 21.586], [0.243, 3.616, 20.348], [9.584, 8.724, 15.139], [0.436, 2.395, 17.441], [5.528, 9.612, 22.054], [6.065, 1.15, 16.214], [9.973, 9.956, 17.23], [1.975, 7.225, 19.258], [9.062, 7.998, 19.546], [5.553, 2.574, 21.006], [2.025, 7.943, 23.194], [5.448, 4.946, 17.693], [6.125, 3.067, 16.002], [0.29, 1.145, 20.848], [9.032, 7.036, 21.388], [9.022, 9.607, 22.068], [5.495, 7.986, 19.531], [8.385, 8.578, 13.835], [5.506, 8.402, 16.034], [7.102, 8.811, 15.253], [1.173, 2.128, 13.092], [8.594, 7.658, 17.621], [8.095, 6.994, 13.129], [2.175, 8.709, 12.583], [8.454, 9.207, 16.518], [1.509, 3.281, 11.862], [7.482, 0.1, 17.252], [7.321, 0.495, 19.023], [1.603, 7.43, 14.816], [5.09, 1.266, 14.114], [1.872, 6.188, 16.028], [0.49, 5.145, 16.371], [8.356, 4.488, 12.145], [8.683, 3.625, 15.08], [4.778, 7.058, 15.17], [2.683, 2.298, 14.187]]}, "structure_after_r2SCAN": {"cell_angstrom": [10.5, 10.5, 29.0], "elements": "Si O Si O O O O Si Si Si O Si Si O O O O O Si O O O Si Si O O Si O O Si Si O Si O O O O O Si O O Si O O O O O Si Si O O O O Si Si O O O O O O Si Si O O O O Si O Si O O O Hf Hf O Hf Hf O Hf Hf O O O O O O O O O Hf Hf Hf O O O O O O O Hf Hf Hf Hf O O O O Hf O O O Hf O O Hf O O O O O Hf O O O O O Hf O O O O Hf O Hf Hf Hf Hf O O O O O Hf Al Al O Al O O Ba Al O O Al O O Al O O Ba O O", "tags": "1111100100001101100111010101011000010011100001010010110000011100101110112221112112112111112221111212111212121111121222121121221211121111121112211111111111111111111", "positions_angstrom": [[6.355, 6.879, 9.674], [6.718, 2.291, 12.463], [1.652, 4.292, 10.658], [3.797, 1.718, 11.965], [7.148, 0.361, 9.804], [4.228, 0.771, 6.032], [3.615, 0.023, 8.387], [-0.004, 6.738, 10.178], [8.544, 1.323, 6.148], [1.654, 8.799, 6.653], [7.317, 7.693, 6.13], [6.32, 3.353, 6.185], [8.019, 5.989, 11.743], [7.262, 3.106, 10.029], [10.498, 6.438, 8.574], [6.574, 5.95, 10.99], [8.925, 6.658, 10.596], [3.289, 8.769, 6.483], [4.272, 9.977, 7.002], [6.651, 8.396, 10.193], [8.977, 9.656, 12.464], [7.47, 0.844, 14.599], [1.027, 1.058, 5.864], [5.874, 3.069, 9.182], [3.034, 5.487, 8.049], [4.767, 2.049, 9.698], [7.544, 6.204, 6.772], [0.786, 7.991, 10.7], [8.376, 9.32, 8.013], [4.11, 2.344, 13.415], [7.884, 2.922, 11.503], [3.107, 3.1, 7.159], [0.102, 6.146, 6.994], [7.594, 2.522, 5.6], [7.888, 10.376, 5.733], [9.084, 1.855, 11.729], [9.104, 5.886, 6.465], [1.35, 9.315, 8.194], [3.842, 1.044, 10.506], [9.733, 0.084, 9.995], [0.526, 5.387, 10.922], [2.081, 4.222, 7.694], [1.308, 1.248, 7.469], [0.946, 4.78, 6.686], [2.177, 1.953, 5.086], [0.738, 0.506, 12.202], [8.712, 1.345, 7.793], [6.243, 9.85, 10.708], [7.343, 9.203, 6.733], [6.665, 4.953, 6.192], [3.175, 4.807, 16.054], [1.139, 9.95, 5.606], [4.627, 10.11, 10.666], [3.973, 5.517, 9.358], [8.544, 0.18, 8.917], [5.803, 9.532, 7.124], [6.145, 2.661, 7.663], [0.892, 7.412, 6.344], [7.179, 6.339, 8.351], [8.636, 4.283, 17.679], [1.5, 3.693, 9.13], [9.747, 0.298, 11.641], [2.012, 0.276, 8.581], [4.918, 3.121, 5.348], [3.107, 5.091, 10.659], [10.025, 1.533, 5.504], [2.258, 0.869, 10.074], [6.554, 0.908, 13.294], [5.21, 4.512, 9.169], [3.613, 2.255, 5.858], [4.731, 6.943, 9.435], [6.483, 10.117, 12.319], [1.946, 9.282, 21.842], [8.952, 7.61, 22.973], [0.213, 5.174, 21.364], [0.25, 8.69, 19.358], [8.913, 2.234, 20.745], [0.074, 4.058, 17.903], [8.962, 4.184, 21.87], [3.68, 3.892, 17.816], [7.26, 5.698, 17.404], [7.203, 6.365, 23.1], [3.813, 6.144, 19.458], [7.088, 0.815, 20.618], [5.45, 1.218, 22.547], [2.043, 1.238, 19.066], [0.007, 5.966, 19.372], [7.063, 5.441, 15.467], [1.977, 4.764, 18.489], [3.422, 2.018, 16.953], [3.693, -0.118, 22.38], [7.194, -0.118, 22.391], [5.45, 7.618, 22.966], [1.876, 10.196, 17.213], [3.782, 3.339, 20.014], [0.28, 2.105, 14.486], [1.653, 10.144, 14.71], [3.705, 8.804, 23.683], [7.249, 8.927, 19.468], [8.953, 1.214, 22.563], [0.884, 8.73, 15.799], [1.666, 1.381, 15.767], [3.649, 0.178, 18.268], [3.713, 5.177, 21.363], [5.852, 7.455, 17.426], [1.952, 1.218, 22.545], [5.605, 1.064, 18.508], [1.941, 6.711, 21.166], [5.13, 4.978, 15.22], [3.853, 0.827, 20.595], [8.862, 1.098, 18.974], [4.679, 9.853, 16.433], [1.958, 2.229, 20.771], [5.463, 4.191, 21.86], [7.195, 6.142, 19.483], [0.192, -0.12, 22.39], [5.443, 6.71, 21.16], [3.702, 6.363, 23.103], [1.736, 7.238, 17.118], [0.198, 8.8, 23.691], [4.658, 3.826, 13.612], [0.244, 0.279, 18.531], [7.192, 8.803, 23.691], [3.805, 8.835, 19.098], [1.962, 4.188, 21.861], [0.203, 6.359, 23.109], [7.202, 3.294, 20.302], [7.218, 5.174, 21.362], [0.17, 3.313, 20.125], [9.534, 8.528, 14.962], [0.388, 2.127, 17.282], [5.452, 9.283, 21.831], [5.99, 0.997, 16.132], [9.916, 9.713, 17.047], [1.902, 6.874, 19.036], [8.994, 7.716, 19.354], [5.48, 2.241, 20.764], [1.949, 7.614, 22.971], [5.379, 4.81, 17.486], [6.009, 2.9, 15.911], [0.208, 0.853, 20.65], [8.956, 6.707, 21.165], [8.946, 9.278, 21.845], [5.433, 7.688, 19.323], [8.331, 8.487, 13.674], [5.467, 8.247, 15.856], [7.048, 8.664, 15.073], [1.187, 2.014, 12.982], [8.543, 7.42, 17.421], [8.058, 6.891, 13.047], [2.265, 8.608, 12.461], [8.396, 8.991, 16.342], [1.509, 3.239, 11.831], [7.397, -0.168, 17.107], [7.256, 0.2, 18.852], [1.546, 7.193, 14.612], [5.072, 1.115, 14.045], [1.79, 5.933, 15.804], [0.438, 4.863, 16.17], [8.323, 4.379, 12.112], [8.672, 3.44, 14.906], [4.707, 6.92, 14.99], [2.674, 2.147, 14.119]]}, "run_times": ["melt and quench of 2 cells with the learned potential PET-MAD, 64 runs (163 atoms): 2,420 to 5,878 s each on 4 vCPUs (AMD EPYC, Intel Xeon).", "r²SCAN relaxation, 127 runs (163 atoms): 106 to 1,000 s each on 16 vCPUs (AMD EPYC, Intel Xeon).", "HSE06 single point, 4 runs (163 atoms): 404 to 1,352 s each on 16 vCPUs (AMD EPYC, Intel Xeon)."]}